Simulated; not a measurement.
{"formula": "Tm6Zn23", "space_group": "Fm-3m", "property": "plasma frequency and Fermi velocity", "method": {"name": "r²SCAN", "program": "Our DFT code and BoltzTraP2 26.3.1", "known_error": "In our tests on 28 metals, its plasma frequencies missed the measured ones by 13% in the median and were mostly too high, most of all in the magnets Fe and FeSn, at 1.7 and 2.6 times the measured."}, "notes": ["BoltzTraP2 interpolated the bands from 752 irreducible k-points. The sums over the Fermi surface are at 300 K, without spin–orbit coupling. The plasma frequency is Drude's, unscreened. All electrons are taken to have one mean free path λ, which isn't calculated. Correlations that make electrons heavier are left out.", "The remaining notes are on the crystal's structure and ground state.", "Tm is calculated as trivalent, with its 4f electrons held in the core, so their moment and levels are left out. Its PAW file is pslibrary's, regenerated with an added f projector that was set by agreement with VASP."], "values": {"plasma_frequency_eV": 3.42, "rms_fermi_velocity_1e5_m_per_s": 5.04, "resistivity_times_mean_free_path_1e-16_ohm_m2": 22.9}, "structure": {"cell": {"a": 12.437}, "sites": [["Tm", "24e", 0.2946, 0, 0], ["Zn", "4a", 0, 0, 0], ["Zn", "24d", 0, 0.25, 0.25], ["Zn", "32f", 0.1229, 0.1229, 0.1229], ["Zn", "32f", 0.3288, 0.3288, 0.3288]], "relaxed_in": "r²SCAN", "starting_structure": "a calculated one from the Materials Project"}, "ground_state": {"method": "r²SCAN", "program": "our DFT code", "energy_above_hull_meV_per_atom": 13, "magnetic_order_without_4f_moments": "none"}, "notes_on_the_results": {"notes": ["On their own k-mesh, these sums have 0.29 states per eV and atom at the Fermi level."]}, "run_times": {"this_property": ["Our DFT code, r²SCAN single point with band energies, 11 runs (29 atoms, 5×5×5 k-mesh): from 12 s (bands at 16 k-points) to 1.7 min (bands at 752 k-points) on 16 vCPUs (AMD EPYC), summing to 10 min.", "BoltzTraP2, band interpolation and Boltzmann transport, 6 runs (29 atoms): from 4 s (8 bands, 16 irreducible k-points) to 18 s (8 bands, 752 irreducible k-points) on 4 vCPUs (AMD EPYC), summing to 43 s.", "Together these used 2.8 vCPU-hours."]}}